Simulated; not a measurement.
{"formula": "CeVO4", "space_group": "I4_1/amd", "property": "a calculation that gave no result", "of": {"calculation": "a slab", "settings": {"faces": 3, "most_electrons": 3000, "hybrid_electrons": 1200, "states": true, "thickness": 12, "hybrid": true}, "face": "(1 1 0)"}, "method": {"name": "a slab, for the crystal as relaxed in r²SCAN+U (U = 1 eV on Ce and 1 eV on V)", "program": "dft"}, "notes": ["The remaining notes are on the crystal's structure and ground state.", "In our tests on UO₂, CeO₂ and CeF₃, the gap in r²SCAN+U was about 1 to 3 eV too narrow (against the measured gaps in Chen and Kaltsoyannis, J. Phys. Chem. C 126, 11426, 2022; Lukens et al., Chemical Science, 2023; and Itoh et al., Journal of Luminescence, 2009).", "r²SCAN+U can choose the wrong magnetic order, or give one to a crystal that really has none."], "caution": "The crystal's structure or ground state is in some doubt; see the notes after the results.", "structure": {"origin_choice": 2, "cell": {"a": 7.409, "c": 6.483}, "sites": [["Ce", "4a", 0, 0.75, 0.125], ["V", "4b", 0, 0.25, 0.375], ["O", "16h", 0, 0.0718, 0.2065]], "relaxed_in": "r²SCAN+U (U = 1 eV on Ce and 1 eV on V)", "starting_structure": "a measured one from the Crystallography Open Database"}, "ground_state": {"method": "r²SCAN+U", "program": "dft", "energy_above_hull_meV_per_atom": 0, "magnetic_order": "antiferromagnetic", "kind_of_order_is_decided_in_this_method": false}, "notes_on_the_results": {"notes": ["The slab of (1 1 0) gave no values. The electrons did not reach self-consistency.", "The remaining notes are on the crystal's structure and ground state.", "The magnetic order is undecided, since the lowest states are too close to rank with confidence.", "The gap depends on the order: in r²SCAN+U and on the same k-points, another state, with a net moment of 1.0 μB per formula unit, has a gap that is 0.06 eV narrower."]}, "run_times": {"this_calculation": ["The learned potential PET-OMat, first guess at the structure, which DFT may not use (12 atoms): 8 s on 4 vCPUs (Intel Xeon).", "The learned potential PET-OMat, screening and relaxations of candidate slabs, 3 runs (at most 96 atoms): from 59 s (1 face) to 6.1 min (13 faces) on 16 vCPUs (AMD EPYC), summing to 8.7 min.", "r²SCAN+U relaxation in a fixed cell, with its SCF unconverged, 6 runs (spin-polarised, cell with vacuum): from 10 min (36 atoms, 16 k-points) to 68 min (24 atoms, 16 k-points) on 16 vCPUs (Intel Xeon), summing to 2.5 h.", "r²SCAN+U relaxation in a fixed cell, with its SCF unconverged (36 atoms, 12 k-points, spin-polarised, cell with vacuum): 4.2 h on 32 vCPUs (Intel Xeon).", "r²SCAN+U relaxation in a fixed cell (36 atoms, 16 k-points, spin-polarised, cell with vacuum, 6 steps): 1.7 h on 32 vCPUs (AMD EPYC).", "r²SCAN+U relaxation in a fixed cell (12 atoms, 175 k-points, spin-polarised, 4 steps): 3.8 min on 16 vCPUs (Intel Xeon).", "r²SCAN+U single point (12 atoms, 175 k-points, spin-polarised): 2.6 min on 4 vCPUs (Intel Xeon).", "r²SCAN+U single point (36 atoms, 25 k-points, spin-polarised, cell with vacuum): 33 min on 16 vCPUs (Intel Xeon).", "r²SCAN+U single point with band energies, 2 runs (12 atoms, bands at 1 k-point, spin-polarised): 61 s (45 k-points) and 1.7 min (5×5×5 k-mesh) on 4 vCPUs (Intel Xeon).", "HSE06 single point with band energies (12 atoms, 45 k-points, bands at 2 k-points, spin-polarised): 12 min on 16 vCPUs (Intel Xeon).", "Together these used 246 vCPU-hours."]}}